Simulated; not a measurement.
{"formula": "Cu2As2O7", "space_group": "C2/c", "property": "orbital make-up of the electronic states", "method": {"name": "r²SCAN, with Löwdin's projections of the states", "program": "our DFT code", "known_error": "In our tests on 61 crystals, our DFT code and VASP agreed within 0.05 eV on a centre and 1 point on a share nine times in ten, but another choice of orbitals often changes a share by 10 to 60% of itself, and typically moves a centre by 0.1 eV, or by 0.3 for an early metal's d and 0.7 for a metal's p."}, "notes": ["Our DFT code projects the states on free atoms' orbitals, made orthogonal by Löwdin's method, and our own script averages over energy, so counts and shares are approximate.", "A shell's centre is the mean energy of the middle 80% of its filled states, over all its element's atoms, and its marks are the means around their 10% and 90% points. Its count includes its share of the bonds, so a formally empty shell has one too.", "What a shell has below the lowest energy that is counted, as in the 2s bands of N, O and F, is left out, so its count can be short.", "Energies are from the valence-band top, and states are counted down to −12 eV, or −17 for As 4s. A shell may have gaps between its marks, so its centre is a mean and needn't be a level. Weight in a distant band can pull a mark far out, and the centre too.", "The shares of the highest filled and the lowest empty state are means over any states that are degenerate with them. Those within 0.3 eV can differ, since a flatter band nearby can outweigh that state.", "The rest of the states lies in shells that aren't named, such as most elements' outer s, or in no orbital, as between the atoms. Most metals' empty p shells aren't projected on, so their neighbours' counts and shares take in part of that weight.", "The remaining notes are on the crystal's structure and ground state.", "r²SCAN can choose the wrong magnetic order, or give one to a crystal that really has none."], "caution": "The crystal's structure or ground state is in some doubt; see the notes after the results.", "structure": {"cell": {"a": 7.385, "b": 8.224, "c": 9.829, "beta": 112.04}, "sites": [["Cu", "8f", 0.0333, 0.1836, 0.49], ["As", "8f", 0.1945, 0.4854, 0.7062], ["O", "4e", 0, 0.5849, 0.25], ["O", "8f", 0.1136, -0.0001, 0.6306], ["O", "8f", 0.1575, 0.3413, 0.1151], ["O", "8f", 0.2322, 0.3312, 0.6086]], "relaxed_in": "r²SCAN", "starting_structure": "a measured one from the Crystallography Open Database"}, "values": {"filled_shells": {"Cu 3d": {"electrons_per_atom": 9.2, "centre_eV": -1.87, "lower_mark_eV": -4.5, "upper_mark_eV": -0.5}, "As 4s": {"electrons_per_atom": 0.5, "centre_eV": -9.86, "lower_mark_eV": -11.1, "upper_mark_eV": -5.7}, "As 4p": {"electrons_per_atom": 1.2, "centre_eV": -5.86, "lower_mark_eV": -8.3, "upper_mark_eV": -2.6}, "O 2p": {"electrons_per_atom": 5.0, "centre_eV": -3.63, "lower_mark_eV": -7.3, "upper_mark_eV": -1.0}}, "shares_within_0.3_eV_of_the_valence_band_top_percent": {"Cu 3d": 65, "O 2p": 30, "As 4p": 1, "the rest": 4}, "shares_within_0.3_eV_of_the_conduction_band_bottom_percent": {"Cu 3d": 66, "O 2p": 27, "As 4p": 2, "As 4s": 1, "the rest": 5}, "shares_of_the_highest_filled_state_percent": {"Cu 3d": 64, "O 2p": 32, "the rest": 3}, "shares_of_the_lowest_empty_state_percent": {"Cu 3d": 68, "O 2p": 23, "As 4p": 2, "As 4s": 1, "the rest": 6}}, "ground_state": {"method": "r²SCAN", "program": "our DFT code", "energy_above_hull_meV_per_atom": 1, "magnetic_order": "antiferromagnetic"}, "notes_on_the_results": {"notes": ["The remaining notes are on the crystal's structure and ground state.", "Without a U, the gap in r²SCAN of a compound with moments on an open d shell can be several times too narrow."]}, "run_times": {"this_property": ["Our DFT code, r²SCAN single point with density of states (44 atoms, 36 k-points, 336-point k-mesh for the density of states, spin-polarised): 2.6 min on 16 vCPUs (AMD EPYC)."]}}